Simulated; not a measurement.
{"material": "amorphous SiO₂/largely crystalline HfO₂ with an oxide layer of 75% Lu and 25% Be", "family": "dipole layers between amorphous silica and largely crystalline hafnia", "design": {"dopant": "Lu", "codopant": "Be", "share": 25}, "added_cations_1e14_per_cm2": {"Be": 1.81, "Lu": 5.44}, "method": "Learned potentials made this structure. NEP89 quenched the two films, and PET-MAD relaxed them, and then, with every mass set to 25 u, melted the middle of the stack at 5000 K, held it at 3200 K for 4.5 ps, cooled it to 1400 K in 9 ps and then to 100 K, and relaxed it. r²SCAN at 500 eV (PAW, Γ point, dipole correction) then relaxed it for up to 12 steps, towards 0.12 eV/Å. Atoms tagged 0 stayed where the potentials put them, and those tagged 2 moved as one body. The undoped stacks' and crystalline oxides' values were calculated beforehand in the DFT code, with the same PAW files. A threshold shift is the vacuum step of a blank, which is the same stack with a layer of HfO₂, less this stack's.", "check_against_measurements": "This method missed its check: for six elements, differences between mean shifts were 0.32 V off, where 0.25 was allowed and predicting no change gives 0.44. That supports a large change's direction, and not its size. The other quantities are unchecked. No measured shift was compared for Be. No measured shift was compared for Lu.", "limits": "There is no silicon channel, gate metal or fixed charge, and the layer was put at the interface by hand. The potentials have no explicit long-range electrostatics. PET-MAD's energies favour large dipoles more than r²SCAN's do, so it probably exaggerates differences between layers. The slab's free faces can set its gap. The melt's height is fixed by an assumed volume for each oxide, which the added thickness mostly repeats.", "note": "This is one small glass. Its step scatters from glass to glass by 0.6 to 1.2 V, depending on the layer, so only the mean of many is a prediction. A state's shares are as the DFT code divides it among the atoms, and another division would give other shares.", "zero_of_the_shifts": "The blank only adds HfO₂ to HfO₂, which should shift nothing, yet its vacuum step lies 0.26 ± 0.05 V from that of the stack with no layer, for an unknown cause. So the zero of these shifts is unsure by about that much, and those from the blank were mostly more negative than the measured ones. This layer's mean shift is negative from the blank and positive from the stack with no layer, so the calculation doesn't show which way it moves a threshold.", "threshold_shift_of_all_cells_V": {"mean": -0.246, "standard_error": 0.077, "cells": 128, "mean_from_the_stack_with_no_layer": 0.019}, "r2SCAN": {"vacuum_step_hafnia_less_silica_eV": -0.175, "slab_gap_eV": 4.034, "highest_filled_state_shares": {"Si": 0.0, "O": 0.95, "Hf": 0.04, "Be": 0.0, "Lu": 0.0}, "lowest_empty_state_shares": {"Si": 0.19, "O": 0.68, "Hf": 0.02, "Be": 0.02, "Lu": 0.09}, "threshold_shift_V": -1.742, "largest_force_left_eV_per_angstrom": 0.097, "dopants": {"Be": {"effective_coordination_number": 3.43, "oxygen_bond_angstrom": 1.601, "share_of_its_oxygens_on_Si": 0.0, "share_of_its_oxygens_on_Hf": 0.86}, "Lu": {"effective_coordination_number": 5.47, "oxygen_bond_angstrom": 2.214, "share_of_its_oxygens_on_Si": 0.31, "share_of_its_oxygens_on_Hf": 0.65}}, "Si_O_Si_bridges": 44, "oxygens_on_one_Si": 8, "O_O_bonds": 0}, "structure_from_the_learned_potentials": {"cell_angstrom": [10.5, 10.5, 29.0], "elements": "Si Si O O Si O Si O O O O O Si O O O Si O O O O Si O O Si O O O O O Si O O O O O O Si O O Si O O O Si O O O O O O Si O Si O O O Si O Si Si O Si Si Si Si Si O Si O Si O O O O Hf O Hf O O Hf O O Hf Hf Hf O Hf Hf O Hf O O O O O O O O Hf Hf O O O Hf Hf O Hf O O O O O Hf O O Hf Hf O O O Hf O O O O O Hf O O O Hf Hf O O O O Hf Hf Hf O O O O Be Lu O Lu O O O O Lu O Lu O Be O Lu O O O Lu", "tags": "1110110010101001010011110011100110001110111001110010000001111010000001102221222211111211211112222121222122122211211222111121112111222122112121211111111111111111111", "positions_angstrom": [[6.39, 5.923, 14.267], [10.336, 5.287, 11.382], [9.426, 7.972, 10.006], [8.092, 8.083, 7.924], [0.211, 2.861, 9.302], [5.102, 8.528, 12.508], [3.524, 4.917, 7.95], [3.116, 3.634, 7.005], [1.396, 9.13, 9.811], [4.098, 6.416, 5.458], [4.214, 2.917, 11.574], [0.769, 2.7, 6.029], [0.257, 8.455, 10.775], [2.774, 8.664, 6.428], [2.64, 6.227, 7.591], [7.557, 1.201, 9.888], [5.498, 5.743, 6.09], [0.304, 4.322, 10.116], [1.29, 6.825, 5.502], [4.812, 10.078, 6.022], [3.666, 8.329, 10.484], [4.851, 3.596, 10.204], [2.456, 4.789, 14.502], [3.275, 0.412, 10.867], [6.309, 0.128, 6.216], [5.06, 5.32, 7.597], [2.444, 8.83, 12.92], [3.305, 6.476, 12.411], [3.667, 4.468, 9.512], [6.863, 2.955, 7.659], [2.055, 2.389, 6.985], [5.186, 2.237, 9.364], [0.519, 6.913, 11.472], [10.346, 6.828, 7.843], [1.585, 2.335, 8.543], [8.13, 5.674, 8.937], [10.393, 9.725, 11.738], [7.341, 0.439, 11.329], [5.869, 0.888, 11.78], [6.619, 6.899, 6.034], [10.153, 0.868, 11.841], [10.414, 1.722, 10.45], [6.647, 6.929, 10.815], [3.594, 10.123, 8.457], [2.75, 7.057, 6.197], [8.701, 5.318, 11.383], [6.267, 4.369, 10.443], [7.382, 9.32, 11.541], [6.418, 1.572, 5.457], [9.166, 7.465, 5.602], [8.573, 1.03, 12.211], [3.431, 10.082, 6.851], [10.021, 4.987, 6.092], [7.791, 7.989, 6.317], [2.642, 0.963, 6.487], [6.151, 4.342, 5.483], [6.517, 0.387, 7.801], [3.62, 7.997, 12.102], [5.456, 6.571, 15.515], [2.968, 9.634, 9.87], [4.307, 1.242, 11.801], [9.66, 3.036, 8.012], [7.387, 5.544, 10.42], [9.029, 7.041, 8.764], [10.364, 6.546, 6.232], [6.956, 3.012, 6.026], [6.589, 1.735, 8.687], [8.534, 3.008, 5.63], [9.867, 3.431, 6.437], [0.399, 4.775, 12.791], [6.562, 7.995, 12.058], [7.341, 9.453, 5.764], [6.064, 7.395, 23.537], [8.457, 9.144, 21.53], [3.257, 0.394, 23.484], [8.276, 2.19, 19.391], [5.736, 2.145, 21.726], [9.874, 0.391, 22.015], [6.064, 0.396, 23.537], [3.207, 9.146, 21.528], [1.015, 8.087, 16.634], [2.415, 2.128, 15.142], [1.886, 3.902, 19.656], [3.021, 2.111, 19.355], [3.543, 5.702, 16.117], [7.208, 9.144, 23.114], [9.699, 0.313, 19.801], [0.452, 3.96, 18.147], [4.622, 7.395, 22.01], [7.214, 9.499, 17.524], [8.476, 9.141, 19.434], [4.238, 1.755, 17.692], [7.172, 0.35, 19.729], [5.736, 5.644, 21.725], [3.206, 2.146, 21.528], [0.815, 0.392, 23.54], [3.206, 5.648, 21.528], [4.05, 7.334, 19.972], [8.505, 3.896, 23.489], [8.369, 5.704, 19.397], [1.96, 5.642, 23.115], [6.064, 3.896, 23.539], [0.485, 9.144, 21.727], [7.682, 5.098, 14.785], [7.209, 5.644, 23.115], [1.96, 2.143, 23.115], [10.281, 4.114, 16.018], [7.209, 2.144, 23.115], [0.814, 3.893, 23.543], [3.255, 3.895, 23.483], [7.212, 3.938, 19.575], [9.539, 7.456, 19.969], [8.456, 2.146, 21.531], [6.213, 7.432, 17.41], [10.432, 6.979, 15.282], [3.256, 7.395, 23.486], [9.872, 7.392, 22.015], [4.623, 3.896, 22.011], [4.746, 9.043, 17.914], [9.695, 3.956, 19.865], [9.736, 2.261, 17.977], [3.221, 5.517, 19.372], [0.484, 5.643, 21.728], [9.85, 5.739, 17.98], [7.293, 5.502, 17.518], [7.122, 7.454, 19.215], [0.484, 2.143, 21.73], [3.288, 9.124, 19.374], [4.419, 3.878, 19.687], [2.017, 0.342, 19.31], [0.816, 7.393, 23.54], [1.961, 9.142, 23.114], [9.872, 3.892, 22.016], [4.66, 5.927, 17.876], [8.506, 7.395, 23.49], [8.506, 0.393, 23.488], [4.474, 0.425, 19.88], [5.801, 0.38, 18.273], [4.624, 0.396, 22.012], [8.988, 5.771, 16.089], [5.735, 9.146, 21.724], [1.865, 8.16, 18.411], [8.456, 5.647, 21.53], [5.427, 4.864, 13.547], [8.41, 8.895, 16.762], [1.592, 6.622, 13.618], [4.267, 3.739, 16.121], [5.827, 3.873, 17.922], [2.552, 7.362, 15.505], [1.268, 9.948, 15.988], [9.723, 9.124, 17.549], [7.044, 7.152, 13.355], [0.783, 3.356, 14.407], [1.845, 2.413, 17.611], [0.449, 0.527, 17.937], [6.914, 2.024, 17.798], [3.149, 2.447, 16.583], [2.14, 5.38, 17.575], [2.094, 0.179, 14.119], [0.56, 1.4, 13.092], [3.861, 1.175, 13.334], [7.913, 7.593, 16.201], [4.046, 3.389, 13.97]]}, "structure_after_r2SCAN": {"cell_angstrom": [10.5, 10.5, 29.0], "elements": "Si Si O O Si O Si O O O O O Si O O O Si O O O O Si O O Si O O O O O Si O O O O O O Si O O Si O O O Si O O O O O O Si O Si O O O Si O Si Si O Si Si Si Si Si O Si O Si O O O O Hf O Hf O O Hf O O Hf Hf Hf O Hf Hf O Hf O O O O O O O O Hf Hf O O O Hf Hf O Hf O O O O O Hf O O Hf Hf O O O Hf O O O O O Hf O O O Hf Hf O O O O Hf Hf Hf O O O O Be Lu O Lu O O O O Lu O Lu O Be O Lu O O O Lu", "tags": "1110110010101001010011110011100110001110111001110010000001111010000001102221222211111211211112222121222122122211211222111121112111222122112121211111111111111111111", "positions_angstrom": [[6.604, 5.858, 14.164], [10.363, 5.249, 11.379], [9.458, 7.953, 10.003], [8.092, 8.083, 7.924], [0.215, 2.846, 9.301], [5.2, 8.485, 12.506], [3.524, 4.917, 7.95], [3.116, 3.634, 7.005], [1.461, 9.04, 9.803], [4.098, 6.416, 5.458], [4.249, 2.872, 11.549], [0.769, 2.7, 6.029], [0.305, 8.401, 10.767], [2.774, 8.664, 6.428], [2.64, 6.227, 7.591], [7.616, 1.227, 9.847], [5.498, 5.743, 6.09], [0.318, 4.303, 10.094], [1.29, 6.825, 5.502], [4.812, 10.078, 6.022], [3.808, 8.341, 10.433], [4.862, 3.584, 10.187], [2.66, 4.703, 14.395], [3.272, 0.396, 10.85], [6.309, 0.128, 6.216], [5.06, 5.32, 7.597], [2.54, 8.756, 12.84], [3.432, 6.415, 12.272], [3.672, 4.455, 9.506], [6.863, 2.955, 7.659], [2.055, 2.389, 6.985], [5.176, 2.22, 9.337], [0.552, 6.862, 11.456], [10.346, 6.828, 7.843], [1.585, 2.335, 8.543], [8.13, 5.674, 8.937], [10.455, 9.69, 11.707], [7.407, 0.412, 11.264], [5.919, 0.841, 11.663], [6.619, 6.899, 6.034], [10.213, 0.825, 11.825], [10.449, 1.696, 10.442], [6.668, 6.902, 10.767], [3.594, 10.123, 8.457], [2.75, 7.057, 6.197], [8.726, 5.269, 11.37], [6.292, 4.326, 10.415], [7.443, 9.294, 11.449], [6.418, 1.572, 5.457], [9.166, 7.465, 5.602], [8.627, 0.979, 12.181], [3.431, 10.082, 6.851], [10.021, 4.987, 6.092], [7.791, 7.989, 6.317], [2.642, 0.963, 6.487], [6.151, 4.342, 5.483], [6.517, 0.387, 7.801], [3.738, 7.946, 12.036], [5.701, 6.506, 15.415], [3.008, 9.6, 9.866], [4.364, 1.194, 11.741], [9.66, 3.036, 8.012], [7.407, 5.51, 10.414], [9.029, 7.041, 8.764], [10.364, 6.546, 6.232], [6.956, 3.012, 6.026], [6.589, 1.735, 8.687], [8.534, 3.008, 5.63], [9.867, 3.431, 6.437], [0.468, 4.719, 12.76], [6.649, 7.969, 12.008], [7.341, 9.453, 5.764], [6.385, 7.315, 23.413], [8.778, 9.064, 21.406], [3.578, 0.314, 23.36], [8.57, 2.108, 19.272], [6.056, 2.065, 21.602], [10.194, 0.311, 21.891], [6.385, 0.315, 23.413], [3.528, 9.066, 21.403], [1.27, 7.978, 16.57], [2.609, 2.043, 15.076], [2.184, 3.835, 19.554], [3.325, 2.037, 19.25], [3.79, 5.633, 16.013], [7.529, 9.064, 22.99], [10.004, 0.223, 19.676], [0.741, 3.896, 18.05], [4.943, 7.315, 21.886], [7.504, 9.434, 17.403], [8.772, 9.059, 19.323], [4.518, 1.661, 17.561], [7.466, 0.274, 19.612], [6.056, 5.564, 21.601], [3.527, 2.066, 21.404], [1.136, 0.311, 23.416], [3.527, 5.568, 21.404], [4.376, 7.258, 19.845], [8.826, 3.816, 23.365], [8.663, 5.633, 19.281], [2.281, 5.562, 22.991], [6.385, 3.816, 23.415], [0.806, 9.063, 21.603], [7.917, 5.049, 14.64], [7.53, 5.564, 22.991], [2.281, 2.062, 22.991], [10.509, 4.036, 15.926], [7.53, 2.064, 22.991], [1.135, 3.813, 23.419], [3.576, 3.814, 23.359], [7.514, 3.857, 19.455], [9.838, 7.379, 19.841], [8.777, 2.066, 21.407], [6.478, 7.375, 17.304], [10.676, 6.899, 15.19], [3.577, 7.315, 23.362], [10.193, 7.312, 21.891], [4.944, 3.816, 21.887], [5.035, 8.97, 17.783], [9.999, 3.888, 19.739], [10.032, 2.18, 17.862], [3.521, 5.449, 19.263], [0.805, 5.563, 21.604], [10.137, 5.687, 17.855], [7.574, 5.417, 17.391], [7.415, 7.374, 19.082], [0.805, 2.063, 21.606], [3.595, 9.044, 19.262], [4.718, 3.802, 19.555], [2.329, 0.26, 19.199], [1.137, 7.312, 23.416], [2.282, 9.061, 22.99], [10.193, 3.812, 21.892], [4.933, 5.858, 17.75], [8.826, 7.315, 23.366], [8.826, 0.313, 23.364], [4.784, 0.349, 19.755], [6.104, 0.308, 18.151], [4.945, 0.316, 21.888], [9.218, 5.686, 15.981], [6.056, 9.065, 21.6], [2.174, 8.063, 18.31], [8.777, 5.567, 21.406], [5.621, 4.803, 13.453], [8.687, 8.803, 16.661], [1.747, 6.524, 13.557], [4.5, 3.658, 16.033], [6.117, 3.794, 17.81], [2.79, 7.276, 15.393], [1.54, 9.849, 15.932], [10.006, 9.025, 17.431], [7.212, 7.122, 13.26], [0.989, 3.278, 14.331], [2.129, 2.347, 17.524], [0.75, 0.442, 17.842], [7.209, 1.948, 17.672], [3.401, 2.351, 16.502], [2.406, 5.319, 17.464], [2.236, 0.098, 14.063], [0.652, 1.327, 13.06], [4.013, 1.081, 13.287], [8.172, 7.52, 16.079], [4.256, 3.3, 13.917]]}, "run_times": ["melt and quench of 2 cells with the learned potential PET-MAD, 64 runs (163 atoms): 2,660 to 5,688 s each on 4 vCPUs (AMD EPYC, Intel Xeon).", "r²SCAN relaxation, 128 runs (163 atoms): 134 to 571 s each on 16 vCPUs (AMD EPYC, Intel Xeon).", "HSE06 single point, 4 runs (163 atoms): 427 to 854 s each on 16 vCPUs (AMD EPYC, Intel Xeon)."]}